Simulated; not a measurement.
{"formula": "Fr3CoO3", "space_group": "P2_1/m", "property": "Bader charges", "method": {"name": "r²SCAN+U+rVV10 (U = 2.3 eV on Co), with Bader's analysis of the density", "program": "our DFT code", "known_error": "In our tests on over 100 crystals, our DFT code's and VASP's mean charges of an element differed by 0.01 e in the median, and by about 0.3 e at most, in perchlorates, where our DFT code's match a calculation with all the electrons."}, "notes": ["A Bader charge is not an oxidation state: in a salt it's usually smaller, and in an alloy it also counts how the atoms share the space.", "Our own script averages the atoms' charges, and gives any maximum of the density on a bond between two like atoms of a non-metal or metalloid to those atoms.", "The values leave out spin–orbit coupling.", "The remaining notes are on the crystal's structure and ground state.", "Nearly all the compounds of Fr from which the hull is built are copies of like elements' compounds, so a missing competing phase is likelier than usual.", "In our tests on oxides, the gap in r²SCAN with a U missed measured ones by 0.5 eV on average, and was about as often too wide as too narrow.", "r²SCAN+U+rVV10 can choose the wrong magnetic order, or give one to a crystal that really has none."], "values": {"mean_charges_e": {"Fr": 0.83, "Co": 1.31, "O": -1.26}, "mean_basin_volumes_Å3": {"Fr": 38.0, "Co": 14.2, "O": 18.4}}, "structure": {"cell": {"a": 7.694, "b": 6.157, "c": 7.912, "beta": 101.52}, "sites": [["Fr", "2e", 0.0967, 0.25, 0.3051], ["Fr", "2e", 0.6244, 0.25, 0.4099], ["Fr", "2e", 0.6776, 0.25, 0.9192], ["Co", "2e", 0.2008, 0.25, 0.7792], ["O", "2e", 0.2932, 0.25, 1.002], ["O", "2e", 0.3573, 0.25, 0.6383], ["O", "2e", 0.9729, 0.25, 0.6828]], "relaxed_in": "r²SCAN+U+rVV10 (U = 2.3 eV on Co)", "starting_structure": "a guess, made by putting other elements into another crystal's structure, with its cell estimated from like compounds, by learned potentials and a fit to DFT's volumes"}, "ground_state": {"method": "r²SCAN+U+rVV10", "program": "our DFT code", "energy_above_hull_meV_per_atom": 0, "magnetic_order": "antiferromagnetic"}, "run_times": {"this_property": ["Our DFT code, r²SCAN+U+rVV10 single point with Bader charges (28 atoms, 60 k-points, spin-polarised): 2.4 min on 16 vCPUs (Intel Xeon)."]}}